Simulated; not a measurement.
{"formula": "CuMgO2", "space_group": "Cmme", "property": "surface energy and band edges", "of": {"face": "(2 0 1)", "termination": "O, with Cu2Mg2O2 at 0.21 Å beneath it as cut"}, "method": {"name": "r²SCAN on a slab", "program": "dft", "known_error": "Magnets with a gap are untested, and on ten faces of other crystals ionisation energies were on average 0.8 eV too low in r²SCAN and 0.4 eV off in HSE06, and up to 1.7 and 1.1 too low."}, "notes": ["Those differ slightly, which adds to the error of any difference between the runs, and can by itself fail a check.", "The slab was started in the crystal's magnetic order, and no other was tried at the face.", "The band edges are the crystal's own, and leave out the face's states in the gap.", "The moments are sizes, for each element's outermost atoms, however deep those lie. Each is within a sphere whose radius is about 0.4 of its atom's shortest bond, so a change in that bond at the face changes the value by that alone.", "The cut breaks 11.4 Cu–O (1.95 to 2.37 Å) and 11.4 Mg–O (2.15 Å) bonds per nm², for the two new faces together.", "The slab's atoms weren't shaken in DFT, so any distortion that orders the orbitals at the face may have been missed. In our tests with a U on six faces whose ions have a choice of orbitals, shaking lowered two surface energies, by 12 and 23%.", "The slab is bare and stoichiometric. A learned potential (PET-OMat) chose its cut and starting positions, from which r²SCAN relaxed it, with its middle held. A reconstruction may have been missed.", "The remaining notes are on the crystal's structure and ground state.", "r²SCAN can choose the wrong magnetic order, or give one to a crystal that really has none."], "caution": "The crystal's structure or ground state is in some doubt; see the notes after the results.", "structure": {"cell": {"a": 6.068, "b": 8.148, "c": 3.05}, "sites": [["Cu", "4e", 0.25, 0.25, 0], ["Mg", "4d", 0, 0, 0.5], ["O", "4a", 0.25, 0, 0], ["O", "4g", 0, 0.25, 0.4017]], "relaxed_in": "r²SCAN", "starting_structure": "a calculated one from the Materials Project", "slab": {"atoms": 128, "thickness_A": 17.2, "surface_cell": {"a": 8.15, "b": 8.6, "gamma": 90.0}}}, "values": {"surface_energy_J_per_m2": 0.94, "ionisation_energy_eV": 4.22, "electron_affinity_eV": 3.7, "gap_at_face_eV": 0.2, "empty_surface_states_below_conduction_bottom_eV": 0.31, "tensile_surface_stress_averaged_over_directions_N_per_m": 3.6, "outer_atoms_move_out_from_slab_middle_A": {"O": -0.01}, "moment_within_spheres_of_topmost_atoms_μB": {"Cu": 0.49}, "their_moment_within_spheres_in_the_crystal_μB": {"Cu": 0.55}}, "ground_state": {"method": "r²SCAN", "program": "dft", "energy_above_hull_meV_per_atom": 38, "magnetic_order": "antiferromagnetic"}, "notes_on_the_results": {"notes": ["A calculation of the band edges in HSE06 failed.", "The remaining notes are on the crystal's structure and ground state.", "Learned potentials relaxed some other structures of this formula and put them higher, and DFT didn't calculate them, so one may still be lower.", "Without a U, the gap in r²SCAN of a compound with moments on an open d shell can be several times too narrow."]}, "run_times": {"this_property": ["The learned potential PET-OMat, first guess at the structure, which DFT may not use (16 atoms): 7 s on 4 vCPUs (Intel Xeon).", "The learned potential PET-OMat, screening and relaxations of candidate slabs, 4 runs: from 59 s (at most 96 atoms, 1 face) to 3.6 min (at most 96 atoms, 11 faces) on 16 vCPUs (AMD EPYC), summing to 9.0 min.", "r²SCAN relaxation in a fixed cell, 11 runs (spin-polarised, cell with vacuum): from 41 s (32 atoms, 32 k-points, 5 steps) to 10 min (144 atoms, 9 k-points, 5 steps) on 16 vCPUs (AMD EPYC), summing to 46 min.", "r²SCAN relaxation in a fixed cell (144 atoms, 20 k-points, spin-polarised, cell with vacuum, 4 steps): 7.3 min on 32 vCPUs (AMD EPYC).", "r²SCAN single point, 17 runs (spin-polarised): from 10 s (16 atoms, 250 k-points) to 6.5 min (144 atoms, 12 k-points, cell with vacuum) on 16 vCPUs (AMD EPYC), summing to 36 min.", "r²SCAN single point with band energies, 3 runs (spin-polarised, cell with vacuum): from 2.7 min (48 atoms, 162 k-points, bands at 28 k-points) to 14 min (144 atoms, 12 k-points, bands at 17 k-points) on 16 vCPUs (AMD EPYC), summing to 24 min.", "r²SCAN single point with band energies, 2 runs (16 atoms, bands at 1 k-point, spin-polarised): 14 s (48 k-points) and 24 s (180 k-points) on 4 vCPUs (AMD EPYC).", "HSE06 single point with band energies (16 atoms, 48 k-points, bands at 2 k-points, spin-polarised): 30 s on 16 vCPUs (AMD EPYC).", "HSE06 single point, with its SCF unconverged, 2 runs (80 atoms, 9 k-points, spin-polarised, cell with vacuum): 13 to 29 min each on 32 vCPUs (AMD EPYC).", "HSE06 single point (32 atoms, 28 k-points, spin-polarised, cell with vacuum): 39 min on 16 vCPUs (AMD EPYC).", "HSE06 single point, unfinished, 2 runs (96 atoms, spin-polarised, cell with vacuum): 5.0 h (4 k-points) and 5.0 h (6 k-points) on 32 vCPUs (AMD EPYC).", "r²SCAN single point (144 atoms, 42 k-points, spin-polarised, cell with vacuum): 30 min on 32 vCPUs (AMD EPYC).", "r²SCAN single point with band energies (144 atoms, 42 k-points, bands at 17 k-points, spin-polarised, cell with vacuum): 1.9 h on 32 vCPUs (Intel Xeon).", "Together these used 464 vCPU-hours.", "These runs were for 4 cuts of its faces together."]}}